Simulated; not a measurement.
{"formula": "Rh2Al9", "space_group": "P2_1/c", "property": "lattice thermal conductivity", "of": {"temperature_K": 300}, "method": {"name": "the phonons' Boltzmann equation with three-phonon, four-phonon and isotope scattering but none by electrons, and wave-like tunnelling between branches, on forces from r²SCAN", "program": "The DFT code, phono3py 4.13 and FourPhonon 1.3, with our own scripts for the force constants", "known_error": "In our test on six metals, against the lattice's part in published calculations that have the electrons' scattering, three came within 15% and three were about 2 to 4 times too high, and four carbides and nitrides that we checked for their high values were 4 to 9 times too high."}, "notes": ["The conductivity is a mean over directions, for the perfect lattice as it is at 0 K, whether or not that survives to this temperature.", "The force constants were fitted to the forces in 70 randomly displaced supercells, without the long-range forces of Born charges, which need a gap.", "In r²SCAN the crystal has no gap, or one of under 0.1 eV. Heat that electrons carry, which is most of a good metal's, is left out, and so is their scattering of phonons. In our test, InAs, InSb and black phosphorus, whose calculated gaps are under 0.1 eV, came within 13% of their measured conductivities. Cu, TiC and θ-TaN came within 15% of the lattice's part in published calculations that have that scattering, but W was 4 times as high. Al was about 2 to 3.5 times as high as published even without it. TiN, HfN, TaC and NbC, which were checked for their high values, were 4 to 9 times as high as published lattice parts.", "The strongest bonds set the cubic forces' share, which says little of a loosely held atom.", "The carriers' medians are weighted by the heat that each mode carries, and that of the free path needn't be the product of the other two. These medians follow whichever modes still carry the heat, so more scattering can raise them.", "Branches are counted from the lowest at each wavevector.", "The phonons' mesh has 315 wavevectors, and a listed mode's share of the heat is that of all its equivalent wavevectors together. The modes nearest Γ also stand for the longer waves that the mesh misses, so their shares, and those of the lowest frequencies, depend on the mesh.", "Tunnelling between branches is in the conductivity, and is left out of the shares of the heat and of the medians.", "The grains' walls are taken to scatter every phonon. The values by axis within one grain have the bulk crystal's tunnelling.", "An element's sites are numbered in the order in which the structure lists them.", "The heat capacity and the diffusivity too are the vibrations' alone.", "The supercells' electrons are smeared by 0.2 eV, which weakens any anomaly that comes from the Fermi surface.", "Wavevectors q are in the reciprocal axes of the conventional cell."], "values": {"conductivity_W_per_m_K": 2.4, "conductivity_by_axis_W_per_m_K": {"a": 2.5, "b": 2.4, "c": 2.5}, "principal_conductivities_W_per_m_K": [2.2, 2.4, 2.8], "isotopically_pure_conductivity_W_per_m_K": 2.4, "conductivity_in_100_nm_grains_W_per_m_K": 1.9, "conductivity_by_axis_within_one_100_nm_grain_W_per_m_K": {"a": 1.9, "b": 1.8, "c": 1.9}, "frequency_below_which_heat_is_carried_in_100_nm_grains_cm-1": {"50%": 74, "90%": 166}, "percent_of_heat_by_the_lowest_three_branches_in_100_nm_grains": 55, "lattice_thermal_diffusivity_mm2_per_s": 1.1, "isochoric_heat_capacity_MJ_per_m3_K": 2.32, "heat_carriers": {"median_free_path_nm": 24, "median_speed_km_per_s": 3.8, "median_lifetime_ps": 5.8, "percent_of_heat_capacity_that_carries_half_the_heat": 0.38}, "frequency_below_which_heat_is_carried_cm-1": {"50%": 61, "90%": 143}, "percent_of_heat_by_frequency_cm-1": {"0 to 40": 18, "40 to 60": 31, "60 to 80": 14, "80 to 100": 12, "100 to 120": 10, "120 to 140": 3, "140 to 160": 2, "160 to 180": 2, "180 to 200": 1, "over 200": 5}, "percent_of_heat_by_branch": {"1": 18, "2": 28, "3": 18, "4": 12, "5": 3, "6": 2, "7 to 66": 18}, "modes_that_carry_the_most_heat": [{"branch": 3, "at": "q = (0, 0, 1/5)", "equivalent_wavevectors": 2, "frequency_cm-1": 53, "speed_km_per_s": 6.7, "lifetime_ps": 14, "percent_of_heat": 4.5}, {"branch": 3, "at": "q = (0, 1/7, 0)", "equivalent_wavevectors": 2, "frequency_cm-1": 52, "speed_km_per_s": 6.8, "lifetime_ps": 13, "percent_of_heat": 4.3}, {"branch": 3, "at": "q = (1/9, 0, 0)", "equivalent_wavevectors": 2, "frequency_cm-1": 42, "speed_km_per_s": 7.0, "lifetime_ps": 14, "percent_of_heat": 3.5}, {"branch": 2, "at": "q = (1/9, 1/7, 0)", "equivalent_wavevectors": 4, "frequency_cm-1": 40, "speed_km_per_s": 4.0, "lifetime_ps": 16, "percent_of_heat": 3.0}, {"branch": 2, "at": "q = (0, 1/7, 1/5)", "equivalent_wavevectors": 4, "frequency_cm-1": 44, "speed_km_per_s": 3.9, "lifetime_ps": 16, "percent_of_heat": 2.9}, {"branch": 1, "at": "q = (1/9, 0, 0)", "equivalent_wavevectors": 2, "frequency_cm-1": 22, "speed_km_per_s": 3.7, "lifetime_ps": 39, "percent_of_heat": 2.8}, {"branch": 4, "at": "q = (0, 1/7, 1/5)", "equivalent_wavevectors": 4, "frequency_cm-1": 74, "speed_km_per_s": 6.2, "lifetime_ps": 5.9, "percent_of_heat": 2.7}, {"branch": 2, "at": "q = (1/9, 0, −1/5)", "equivalent_wavevectors": 2, "frequency_cm-1": 40, "speed_km_per_s": 4.1, "lifetime_ps": 25, "percent_of_heat": 2.6}], "heat_capacity_weighted_anharmonic_linewidth_percent_of_frequency": 3.3, "cubic_forces_at_classical_thermal_displacements_percent_of_harmonic": 17, "four_phonon_percent_of_heat_carrying_phonons_scattering": 13, "tunnelling_percent_of_conductivity": 16}, "structure": {"cell": {"a": 6.322, "b": 6.423, "c": 8.677, "beta": 95.14}, "sites": [["Rh", "4e", 0.2638, 0.1229, 0.8313], ["Al", "2a", 0, 0, 0], ["Al", "4e", 0.0966, 0.7121, 0.2264], ["Al", "4e", 0.2133, 0.1065, 0.5396], ["Al", "4e", 0.3883, 0.6956, 0.4965], ["Al", "4e", 0.4018, 0.0225, 0.2698]], "relaxed_in": "r²SCAN", "starting_structure": "a measured one from the Crystallography Open Database"}, "ground_state": {"method": "r²SCAN", "program": "dft", "energy_above_hull_meV_per_atom": 0, "magnetic_order": "none"}, "notes_on_the_results": {"notes": ["The direction of the lowest principal value lies 42° from the normal to b and c.", "The conductivity would be 16% higher without four-phonon scattering, and unchanged in the relaxation-time approximation.", "Our own correction for the longest sound waves, which phono3py's mesh samples poorly, gives 16% of the conductivity.", "Tunnelling isn't calculated again for the mean values without four-phonon scattering, with one isotope of each element and in grains, but is held at 0.39 W/(m K).", "By the fitted force constants, the lowest optical mode at Γ is 58 cm⁻¹, with 97% of its kinetic energy on Al (62% on Al1 and 15% on Al2); and the lowest mode of the waves that double the cell, at q = (1/2, 0, 0), is 59 cm⁻¹, with 97% of its kinetic energy on Al (65% on Al1 and 21% on Al2).", "A separate calculation of its harmonic spectrum, by frozen waves, found no imaginary mode at its own wavevectors."]}, "run_times": {"this_property": ["Drawing of randomly displaced supercells: 2 s on 4 vCPUs (AMD EPYC).", "r²SCAN single point, 74 runs: from 15 s (66 atoms, 18 k-points) to 1.7 min (110 atoms, 48 k-points) on 16 vCPUs (AMD EPYC), summing to 38 min.", "phono3py and FourPhonon, phonon Boltzmann transport with three-phonon scattering and randomly sampled four-phonon processes, after a fit of force constants to given forces (22 atoms, 315 three-phonon q-points): 6.5 min on 16 vCPUs (AMD EPYC).", "Together these used 12 vCPU-hours."]}}